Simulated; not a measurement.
{"film": "amorphous Ga–Zn oxide (Ga:Zn = 1:5)", "defect": "an oxygen vacancy", "method": "Plane-wave PAW DFT in VASP 6.6.1, with the potentials In_d, Ga_d_GW, Zn, O and H, at 450 eV, in a periodic amorphous cell of about 72 metal atoms, made self-consistent at the one k-point (¼, ¼, ¼). Each run begins with a rough one in PBEsol, which in a charged cell gives a BRMIX warning, as it starts from neutral atoms. Every run is a single point at a structure that r²SCAN relaxed in our DFT code, in a cell that a learned potential had quenched. A defect's structure is a minimum from a search about one site. It needn't be the lowest there, nor its charge the stable one. The cell has one defect for about 100 O, and a uniform background cancels any charge. Its O are matched to the perfect film's by the least movement, which also names any vacant site, and a distance from the defect is from the nearest of that site and its H. r²SCAN and LAK are meta-GGAs, and HSE06 is a screened hybrid. A quadrupole coupling, as NMR sees it, is C_Q = eQV_zz/h, where V_zz is the largest principal value in size of the electric field gradient at the nucleus, with the atoms at rest and no spin. η is that tensor's asymmetry, from 0 to 1, and near 1 the sign of C_Q means little. Q is 2.85783 for ²H, −25.58 for ¹⁷O, 772 for ¹¹⁵In, 107 for ⁷¹Ga and 122 for ⁶⁷Zn, in mb (Pyykkö, Mol. Phys. 116, 1328, 2018), the last good to 8%. The cores are frozen, so their polarisation is left out. The atoms described are any H, any hydroxyl's O, the nearest metal to any H on metal and, where electrons are trapped, the nearby metal or pair of metals whose spheres gain most s electrons in r²SCAN. Beside an H, those must also match the metals that hold the electrons in our DFT code. If that leaves no O or no metal, the most changed one is added, which is that within 4 Å whose 1s level the defect moves most, up or down. In, Ga and Zn count as bonded to O within 2.65, 2.35 and 2.5 Å, and to H within 2.45, 2.2 and 2.25, and H to O within 1.3.", "film's_making": "The film is modelled by 7 cubic, periodic and stoichiometric cells of 150 atoms, with no surface and no hydrogen of their own. A learned potential cooled each from a melt, at 30 K/ps from 1,900 to 700 K, at no pressure. Most compositions were cooled more slowly, but those like this one then tend to crystallise. 1 more of this film's cells was dropped for beginning to crystallise. r²SCAN relaxed the cells to zero pressure, though a cube keeps a shear stress of about 1 GPa, and aged them: it put a vacancy (neutral, and +2) or a proton at each O, or a hydride beside each metal atom, relaxed, undid that and relaxed again, and kept any form that was over 0.04 eV lower with no O–O or metal–metal bond. A wider search can still find lower ones. A sputtered or ALD film isn't made so, and its structure may differ.", "known_errors": "Against PySCF's r²SCAN with all electrons in 11 small molecules, the gradients at In, Ga and Zn were on average 10 to 12% too small with the usual potentials, and 2 to 4% with semicore ones, which free the next s and p shells. With either they were about 4% too small at O, and 3% too large at H. In four cells of amorphous InGaZnO₄, semicore potentials raised In's by 10%, Ga's by 9% and Zn's by 4%. No value here is corrected for that. In five defects' cells with the usual potentials, a cutoff of 600 eV or four k-points moved an element's in r²SCAN by under 1% on average. No larger cell was tried, and no second code has repeated a film.", "lab_check": "Against seven measured couplings of Zn, Ga and O in crystalline oxides and hydroxides, r²SCAN's median miss was 20%, which misses our bar of 15%, LAK's 20% and HSE06's 18%. r²SCAN's were 20 to 26% too small at three Ga, 43% at the one Zn, and up to 17% too large at three O. With semicore potentials, which we tried afterwards, its median miss was 18%. We found none at In or H, or in a film.", "series": "Quadrupole couplings: oxygen vacancies in amorphous Ga–Zn oxide (Ga:Zn = 1:5)", "cell": {"name": "cell 7, site 131", "atoms_with_no_defect": "Ga12 Zn60 O78", "side_Å": 12.29, "film's_density_g/cm³": 5.27}, "charge": "0", "metals_about_the_vacant_site_in_the_perfect_film": "GaZn3", "atoms_within_4_Å_of_the_defect_or_described_below,_by_their_numbers_in_this_cell,_xyz_in_Å": "the vacant site: 0.00 0.00 0.00; Ga 6: 0.80 1.38 0.04; Zn 17: -1.57 0.77 -0.05; O 77: 0.98 1.35 1.95; Zn 51: -0.14 -2.41 -0.87; O 142: -0.73 -2.42 0.97; Zn 63: 0.21 -1.55 2.27; O 111: 2.61 1.00 -0.63; O 138: -0.39 -1.36 -2.51; O 102: -2.00 1.10 1.87; Ga 4: -0.56 1.05 2.96; O 126: -3.16 -0.37 -0.39; O 97: 2.09 -1.64 1.98; O 132: 1.36 3.24 -0.30; Zn 67: -2.79 -2.13 0.42; O 115: -2.50 2.24 -1.38; Ga 10: 0.03 0.01 -3.69; O 129: 1.39 1.09 -3.24; Ga 2: 2.72 -2.60 0.54; O 125: 1.60 -3.37 -0.74; O 148: -0.06 -0.59 3.83; O 82: -2.17 -3.07 -1.24", "nuclei": [{"nucleus": "¹⁷O of atom 132", "is": "the most changed O within 4 Å", "neighbours_(and_how_many_O_each_metal_has)": "Ga at 1.84 Å (4 O), Ga at 1.88 Å (4 O), Ga at 1.97 Å (3 O)", "from_the_defect_Å": 3.52, "in_the_perfect_film": "Ga at 1.87 Å (4 O), Ga at 1.90 Å (4 O), Ga at 1.92 Å (4 O)", "moved_from_there_Å": 0.16, "in_the_perfect_film_in_r²SCAN": {"C_Q_MHz": 4.42, "η": 0.44}, "C_Q_MHz": {"r²SCAN": 4.64, "LAK": 4.34, "HSE06": 4.75}, "η": {"r²SCAN": 0.32, "LAK": 0.32, "HSE06": 0.31}}, {"nucleus": "⁷¹Ga of atom 6", "is": "a metal with a share of the trapped electrons", "neighbours": "O at 1.91, 1.97 and 1.97 Å; nearest metal Zn at 2.44 Å", "from_the_defect_Å": 1.59, "in_the_perfect_film": "O at 1.82, 1.83, 1.87 and 1.92 Å; nearest metal Ga at 2.78 Å", "moved_from_there_Å": 0.52, "s_electrons_gained_in_r²SCAN": 0.12, "in_the_perfect_film_in_r²SCAN": {"C_Q_MHz": 28.7, "η": 0.18}, "C_Q_MHz": {"r²SCAN": -27.5, "LAK": -28.6, "HSE06": -28.8}, "η": {"r²SCAN": 0.67, "LAK": 0.65, "HSE06": 0.66}}, {"nucleus": "⁶⁷Zn of atom 17", "is": "a metal with a share of the trapped electrons", "neighbours": "O at 1.99, 2.00 and 2.19 Å; nearest metal Ga at 2.44 Å", "from_the_defect_Å": 1.75, "in_the_perfect_film": "O at 1.92, 1.96, 1.96 and 2.06 Å; nearest metal Ga at 3.03 Å", "moved_from_there_Å": 0.24, "s_electrons_gained_in_r²SCAN": 0.08, "in_the_perfect_film_in_r²SCAN": {"C_Q_MHz": -12.6, "η": 0.73}, "C_Q_MHz": {"r²SCAN": 25.7, "LAK": 26.2, "HSE06": 26.5}, "η": {"r²SCAN": 0.81, "LAK": 0.84, "HSE06": 0.86}}], "other_atoms_within_4_Å": {"columns": "the atom (and its neighbours), its distance from the defect in Å, C_Q in MHz in the perfect film in r²SCAN, the same here in r²SCAN, LAK and HSE06, and η here in r²SCAN", "rows": ["O 77 (Ga2Zn) 2.56 5.48 4.51 4.21 4.64 0.72", "Zn 51 (4 O) 2.56 25.5 34.6 35.4 34.8 0.38", "O 142 (Zn4) 2.71 2.65 3.00 2.85 3.10 0.94", "Zn 63 (3 O, was 4 O) 2.75 42.3 58.8 59.6 59.6 0.33", "O 111 (Ga3) 2.86 4.67 5.52 5.24 5.66 0.47", "O 138 (Ga2Zn) 2.88 6.15 5.62 5.30 5.82 0.66", "O 102 (GaZn2) 2.95 5.00 4.59 4.15 4.79 0.46", "Ga 4 (4 O) 3.19 12.9 21.0 21.1 22.1 0.41", "O 126 (Zn4) 3.21 4.07 4.88 4.70 5.02 0.27", "O 97 (Ga2Zn) 3.31 4.86 -4.97 -4.72 -5.13 0.92", "Zn 67 (4 O) 3.53 -16.3 23.5 24.1 24.0 0.88", "O 115 (Ga2Zn2, was Ga2Zn) 3.63 4.70 -3.75 -3.55 -3.94 0.73", "Ga 10 (4 O) 3.69 -9.8 -12.6 -12.6 -13.3 0.49", "O 129 (GaZn2) 3.69 3.88 3.78 3.62 3.87 0.70", "Ga 2 (4 O) 3.80 7.8 -8.6 -8.6 -9.0 0.70", "O 125 (GaZn3) 3.80 -2.97 -2.95 -2.75 -3.10 0.73", "O 148 (GaZn3, was GaZn2) 3.87 4.62 4.49 4.22 4.61 0.35", "O 82 (GaZn3) 3.96 -3.40 -2.56 -2.41 -2.71 0.10"]}, "run_times": ["r²SCAN ground state, with core levels and field gradients, in VASP, 2 runs (149 to 150 atoms): 495 to 501 s each on 16 vCPUs (AMD EPYC, Intel Xeon).", "LAK ground state, with core levels and field gradients, in VASP (149 atoms): 318 s on 16 vCPUs (AMD EPYC).", "HSE06 ground state, with core levels and field gradients, in VASP (149 atoms): 2,998 s on 16 vCPUs (AMD EPYC)."]}